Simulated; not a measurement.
{"material": "amorphous Si₁₅Ge₅Te₄₅Se₃₅", "nominal_atomic_percent": {"Ge": 5.0, "Se": 35.0, "Si": 15.0, "Te": 45.0}, "how_its_cells_were_made": "A learned potential (a NEP) cooled 6 melts of about 100 atoms (starting temperature 1200 K) at 0.7 K/ps, under 0.3 GPa, and another, PET-MAD, annealed them. VASP, in r²SCAN+rVV10 without spin, then relaxed each glass's atoms and volume at 0 K. The melts were cooled under a load, which was chosen to bring six trial glasses near their measured densities. So fast a quench leaves more disorder than a real glass has, and the composition may really crystallise or unmix.", "caution": "Some of these results are doubtful; see the notes after them.", "cell": "Number 1 of 6. One cell's values scatter about the glass's.", "atoms_in_the_cell": {"Ge": 5, "Se": 35, "Si": 15, "Te": 45}, "structure": {"method": "A learned potential's quench, last relaxed in r²SCAN+rVV10 by our DFT code.", "cubic_cell_side_angstrom": 15.064, "positions_angstrom": {"Ge": [[3.25, 10.89, 4.49], [2.71, 7.1, 5.74], [6.53, 9.71, 5.14], [13.3, 8.96, 10.31], [10.01, 14.32, 9.33]], "Se": [[5.38, 14.92, 3.26], [6.71, 15.03, 6.59], [10.4, 14.65, 7.02], [1.26, 11.55, 7.8], [8.64, 3.14, 7.44], [11.99, 14.78, 10.54], [8.15, 0.53, 10.08], [4.31, 6.35, 4.13], [4.62, 2.52, 0.76], [2.46, 13.36, 0.27], [6.22, 12.57, 11.2], [9.67, 12.86, 1.43], [2.1, 1.44, 13.12], [0.47, 14.16, 10.44], [9.55, 12.03, 9.84], [6.24, 13.03, 0.11], [15.05, 0.07, 6.86], [5.5, 2.46, 9.22], [4.75, 10.84, 6.32], [14.25, 14.68, 13.72], [3.49, 14.4, 8.22], [5.62, 0.75, 12.58], [3.82, 2.32, 5.79], [6.91, 2.92, 3.94], [8.52, 9.92, 6.47], [13.56, 12.0, 5.68], [11.92, 0.69, 1.3], [12.78, 10.96, 9.12], [10.61, 4.66, 1.22], [1.91, 2.39, 8.96], [12.31, 2.75, 8.13], [7.93, 1.4, 0.65], [9.16, 14.25, 13.01], [8.67, 10.83, 13.37], [3.6, 7.9, 7.81]], "Si": [[7.31, 1.49, 8.19], [0.5, 13.01, 6.19], [5.44, 13.58, 13.11], [6.24, 1.67, 2.15], [10.54, 1.88, 6.95], [5.7, 1.29, 5.01], [1.18, 0.1, 14.74], [6.29, 2.12, 14.28], [8.47, 12.77, 14.64], [8.43, 12.47, 11.78], [14.22, 10.66, 7.41], [1.4, 0.17, 8.66], [0.24, 0.72, 12.03], [12.02, 1.98, 10.28], [3.81, 1.58, 7.95]], "Te": [[10.23, 8.82, 1.19], [9.84, 7.14, 11.68], [2.63, 9.13, 14.32], [3.12, 12.58, 13.01], [10.11, 3.02, 11.59], [14.17, 11.08, 13.2], [6.92, 4.14, 12.95], [13.73, 2.52, 1.36], [14.96, 9.01, 14.83], [4.2, 5.61, 8.68], [0.9, 4.85, 3.42], [10.12, 6.57, 5.49], [8.92, 6.55, 1.93], [14.06, 6.8, 2.75], [9.79, 11.31, 4.72], [1.35, 9.03, 4.51], [11.91, 11.83, 14.94], [10.91, 2.19, 4.52], [4.42, 10.25, 2.27], [6.09, 8.23, 13.93], [11.55, 9.63, 3.46], [9.99, 6.81, 8.33], [13.9, 12.46, 1.73], [11.82, 9.06, 12.43], [14.25, 8.26, 6.62], [6.46, 7.11, 5.2], [1.06, 5.12, 6.14], [14.16, 2.86, 11.34], [11.71, 5.19, 12.26], [2.68, 7.04, 1.03], [7.05, 11.0, 2.96], [4.78, 8.7, 11.54], [12.82, 6.87, 8.72], [0.93, 1.13, 1.95], [12.01, 4.73, 4.86], [1.28, 5.08, 14.62], [2.05, 13.18, 4.23], [0.83, 8.84, 10.57], [6.85, 8.67, 9.74], [2.71, 5.35, 12.3], [0.67, 6.07, 10.6], [6.99, 5.99, 9.15], [12.67, 5.86, 0.47], [5.28, 5.73, 14.72], [12.53, 14.28, 3.26]]}}, "density": {"method": "The volume that VASP's r²SCAN+rVV10 gave after the learned potential's quench.", "known_error": "It was about 4% under the measured density in 32 chalcogenide glasses and films.", "g_per_cm3": 4.51}, "thermal_conductivity": {"method": "Calculated by the harmonic theory of Allen and Feldman, in r²SCAN+rVV10 without spin, by our plane-wave PAW DFT code. That relaxed the cell's atoms again at its volume, to 0.003 eV/Å, and found its force constants by perturbation theory, at 300 eV and Γ. They were interpolated to 4×4×4 wavevectors, with the long-ranged forces of the Born charges. A mode's diffusivity sums its couplings to the others by the heat flux, and we gave that sum's delta function a Gaussian's standard deviation of 0.35 meV, which is four spacings of the lower half of the modes. The modes have Bose–Einstein statistics, and the structure is frozen at every temperature. Anharmonicity, the long free paths of sound waves, any electrons' heat and a film's interfaces are left out.", "known_error": "It usually reads low, and it failed its check on changes. For about 35 chalcogenide glasses and films at room temperature, it gave a median of about 0.75 of the measured value, and 0.6 to 1.15 for eight in ten. Most bulk selenides read about 0.7, as did Ge₂Sb₂Te₅, the best-measured film, while one laboratory's films and two Te-rich glasses mostly read high. It followed the changes among bulk Ge–Ga–Se glasses, but among like tellurides it did worse than assuming none. Other temperatures are unchecked, and many such glasses soften or crystallise below 600 K.", "cautions": ["Some of these results are doubtful; see the notes after them."], "at_300_k_w_per_m_k": 0.115, "along_x_y_and_z_at_300_k_w_per_m_k": [0.135, 0.0876, 0.121], "by_temperature_w_per_m_k": {"100 K": 0.105, "150 K": 0.11, "200 K": 0.112, "250 K": 0.114, "300 K": 0.115, "400 K": 0.116, "500 K": 0.116, "600 K": 0.116}, "notes_on_the_results": {"cautions": ["In this cell, some interpolated modes away from Γ are imaginary, and are left out."]}}, "dielectric_response": {"method": "Perturbation theory in r²SCAN+rVV10 by our DFT code, on one shifted k-point, with the ions' part from the harmonic modes at Γ. One soft mode can dominate that part in a cell.", "known_error": "These weren't checked against measurements, and defect levels in a quenched cell's gap can inflate them. In 99 chalcogenide cells the electronic constant was a median 6% above that of a method in VASP, and the static one 9%. In this cell, the program warned that the k-points may be too few for this response.", "electronic_dielectric_constant": 9.05, "static_dielectric_constant": 14.0, "mean_born_charges_e": {"Ge": 2.24, "Se": -1.27, "Si": 2.38, "Te": -0.06}}, "notes_on_the_results": {"caution": ["Some or all of this glass's cells have partly unmixed, into domains about as wide as a cell. So the values can depend on the cell's size, and needn't be a uniform glass's. "]}, "run_times": ["r²SCAN+rVV10 relaxation, perturbation theory with a field and Allen–Feldman sums in our DFT code (100 atoms): 3,393 s on 16 vCPUs (AMD EPYC)."]}